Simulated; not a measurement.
{"film": "amorphous In–Ga–Zn oxide (In:Ga:Zn = 3:1:2)", "defect": "one H in an oxygen vacancy", "series": "Single H atoms in oxygen vacancies in amorphous In–Ga–Zn oxide (In:Ga:Zn = 3:1:2), from site to site", "method": "Plane-wave PAW DFT in our DFT code, at the one k-point (¼, ¼, ¼) and at the film's own fixed lattice. r²SCAN found the structures, with the middle of a smooth cutoff at 330 eV in the searches and then at 540 eV. HSE06, DD-PBE0 and HISS are single points at those structures, at 510 eV. DD-PBE0 has 1/ε∞ = 0.26 of exact exchange, by the film's calculated ε∞, and HISS is a double range-separated hybrid. An even number of electrons was relaxed without spin, and then tested for a lower magnetic state in r²SCAN, but in the hybrids only at saddles with a narrow gap. \"HSE06, relaxed\" is no single point, but has each structure converged again in HSE06. At each charge DFT relaxed starting structures about the site, and for a full shell that stayed there a learned potential proposed more. The lowest form at the site was taken, which needn't be the lowest in the cell. Where hops were searched, it then settled, step by step, into any lower minimum that it reaches with its electrons kept, either over less than 0.2 eV or, if that minimum is no hop away, by a way no higher than its lowest hop. Values are for the settled form unless they say otherwise. Only forms with the H on metal were searched, and a hydroxyl beside trapped electrons may lie lower. Further electrons count as the defect's if a metal within 4.2 Å of the H has a good share of them, so their trap may be a new bond beside it. Some starts at −1 moved metals or an O by 1 to 3 Å to make room for one, and how fast such a form arises is unknown. The learned potential followed up only the first round of those starts, and only where that gave a new or lower form. A formation energy has the Fermi level at the conduction edge, counts O from ½O₂ and H from ½H₂ at rest, and has Kumagai and Oba's correction for a charge's images. A level (q/q′) is the Fermi level at which those charges tie. Levels are counted from the same method's conduction edge in the perfect cell, with its atoms at rest, so a negative one is in the gap and a positive one in the band. That edge is at Γ, from a 2×2×2 mesh. Electrons that spread over more than a quarter of the atoms are the band's, and give no value. Atoms' shares and charges, lengths and harmonic wavenumbers are r²SCAN's. A free energy adds the ideal gas and three modes for each atom that comes or goes, and no other change in the film's vibrations or edges. To see whether the glass itself had relaxed, each full shell's form was undone, with any missing O put back in the best of up to 25 holes. A form one hop away wasn't, and may include such a gain. It's the end of one of the lowest few hops, and others may end lower. In, Ga and Zn count as bonded to O within 2.65, 2.35 and 2.5 Å, and to H within 2.45, 2.2 and 2.25. A bond to O is broken or made if it passes that by 0.15 Å on both sides. Coordinates are in Å from the O, the vacant site, the H or the middle of two H.", "film's_making": "The film is modelled by 7 cubic, periodic and stoichiometric cells of 168 atoms, with no surface and no hydrogen of their own. A learned potential cooled each from a melt, at 10 K/ps from 1,900 to 700 K, at no pressure. 1 more of this film's cells was dropped for beginning to crystallise. r²SCAN relaxed the cells to zero pressure, though a cube keeps a shear stress of about 1 GPa, and aged them: it put a vacancy (neutral, and +2) or a proton at each O, or a hydride beside each metal atom, relaxed, undid that and relaxed again, and kept any form that was over 0.04 eV lower with no O–O or metal–metal bond. A wider search can still find lower ones. A sputtered or ALD film isn't made so, and its structure may differ.", "known_errors": "At 34 sites r²SCAN's search was repeated with twice the effort and another seed. Of their 60 forms, 49 kept their energy within 0.05 eV. Seven came out lower, by up to 0.4 eV (about 30% of r²SCAN's gap), and four higher, by up to 0.75. Forms in five compositions were relaxed again in cells eight times as large, in r²SCAN at the lower cutoff and with no new search. Some bare vacancies then gave their electrons to the band, and fell by 0.4 to 1.5 eV (30% of r²SCAN's gap or more), so the small cell can hold forms that a film wouldn't. They were all three neutral ones whose filled level lay within 0.3 eV of the conduction edge, three of 13 from there to 0.7, and seven of nine at +1 within 0.6, but none of 13 deeper forms. With electrons kept at the defect, 39 levels moved by 0.05 eV (root mean square; 4% of that gap), and 81 formation energies by 0.06, but 20 others, in which more than five atoms move over 0.5 Å, by 0.18 (15%). At the same structures, 16 r²SCAN levels differed in VASP by 0.04 eV, and 40 formation energies by 0.07 (root mean squares; 3 and 5% of the gap). From each method's conduction edge, 29 levels lay on average 0.57 eV higher in r²SCAN than in the RPA with G₀W₀'s edge, and 0.40 higher in HSE06 (19 and 14% of G₀W₀'s gap). DD-PBE0's and HISS's differed from the RPA's by 2 and 5% of it (root mean squares), though their gaps are 17% wider. Those tests were made before starts that rearrange the film were added at −1. With about twice the starts, that form's energy then stayed within 0.05 eV at 11 of 16 sites, fell at two, by up to 0.7 eV (about half of r²SCAN's gap), and rose at three, by up to 0.5. In cells eight times as large, 20 forms with two electrons trapped beside one H were relaxed again too. Five of the nine whose filled level lay over r²SCAN's conduction edge or within 0.3 eV of it gave them to the band, but none of 11 deeper ones. With their electrons kept, their levels moved by 0.05 eV (root mean square; 3% of r²SCAN's gap). ", "lab_check": "We found no measured thermodynamic level or formation energy of this defect in an amorphous film, so those and their trends with composition are unchecked. In crystalline ZnO, r²SCAN makes H on an O site a shallow donor, as is observed. Five of hydrogen's harmonic wavenumbers in crystalline ZnO and In₂O₃ were 5.3% from measured ones in r²SCAN (root mean square, with the stretches' anharmonicity taken out), which just misses our bar of 5%. This defect's two were 8% low and 5% high. HSE06's gap of amorphous InGaZnO₄ is 21% under measured ones, and DD-PBE0's and HISS's are 8 to 9% over.", "cell": {"atoms": "In36 Ga12 Zn24 O96", "side_Å": 12.87, "film's_density_g/cm³": 6.19}, "site": "cell 2, site 148 (In2GaZn), an O that was chosen at random, apart from its cell's others", "that_O_in_the_perfect_film": {"its_metals_(and_how_many_O_each_has)": "Ga at 1.88 Å (4 O), Zn at 2.01 Å (4 O), In at 2.10 Å (6 O), In at 2.16 Å (6 O)", "Bader_charge_e": -1.29, "electron's_potential_energy_over_the_mean_at_O_eV": -0.68, "atoms_within_3.5_Å_xyz": "O 0.00 0.00 0.00; Ga 1.08 -1.38 0.70; Zn 1.40 1.43 -0.13; In -1.14 -1.22 -1.28; In -1.62 0.71 1.23; O -1.74 -1.54 1.45; O 2.69 -0.72 0.16; O 0.65 -2.71 -0.51; O -2.91 0.19 -0.52; O -0.26 0.93 2.84; O 0.24 2.85 -0.97; O -1.09 0.44 -2.81; O 0.93 -1.66 2.49; O 2.12 1.32 -1.97; O 2.29 1.56 1.63"}, "cell's_gap_eV": {"r²SCAN": 1.08, "HSE06": 2.16, "DD-PBE0": 2.94, "HISS": 3.06, "HSE06, relaxed": 2.2}, "calculated_static_permittivity_in_the_correction": 13.9, "charges": [{"charge": "+1", "starting_structures": "28", "hydrogen_is": "H on metal", "hydrogen": [{"nearest_O_Å": 2.614, "its_metals": "Zn at 1.78 Å (4 O), In at 1.96 Å (5 O), In at 2.10 Å (5 O)", "Bader_charge_e": -0.47}], "from_the_chosen_site_Å": 0.22, "film's_change": {"furthest_move": "Ga by 0.92 Å", "move_over_0.5_Å": "1 Ga and 2 O", "bonds_broken": "1 Ga–O", "bonds_made": "2 In–O and 1 Ga–O"}, "atoms_within_3.5_Å_xyz": "H 0.00 0.00 0.00; Zn 1.47 1.00 -0.02; In -0.80 -1.49 -0.99; In -1.53 0.69 1.27; O -1.53 -1.60 1.38; O -0.90 0.13 -2.52; O 0.29 2.60 -0.74; O 2.58 -0.86 0.13; O -2.87 0.18 -0.35; O -0.17 0.73 2.84; Ga 1.74 -2.25 1.00; O 0.63 -2.96 -0.30; O 2.24 1.19 -1.81; O 2.46 1.30 1.62; In 0.38 1.94 -2.76; O 1.09 -1.85 2.64", "H's_wavenumbers_cm⁻¹": [1317, 934, 726], "formation_energy_eV": {"r²SCAN": 2.99, "HSE06": 3.06, "DD-PBE0": 3.41, "HISS": 3.75, "HSE06, relaxed": 3.12}, "of_which_the_images'_correction_in_r²SCAN_eV": 0.06, "a_lower_form_one_hop_away": {"hop": "H moves among the metals", "barrier_in_r²SCAN_eV": 0.21, "formation_energy_eV": {"r²SCAN": 2.69, "HSE06": 2.49, "DD-PBE0": 2.84, "HISS": 2.96, "HSE06, relaxed": 2.54}}, "to_add_for_a_free_energy_eV": {"for its H, against 0.05 bar of H₂": {"100 °C": 0.3}, "note": "Those two gases can't be in equilibrium together. In H₂, water sets a far lower potential for O, which wasn't calculated."}}, {"charge": "0", "starting_structures": "13, of which 7 gave electrons to the conduction band", "hydrogen_is": "H on metal", "hydrogen": [{"nearest_O_Å": 2.554, "its_metals": "Zn at 1.72 Å (4 O), In at 1.89 Å (5 O), In at 2.28 Å (5 O)", "Bader_charge_e": -0.47}], "trapped_electrons": {"of_the_highest_filled_level": "In with 5 O has 26% (and gains 0.47 e)"}, "from_the_chosen_site_Å": 0.56, "film's_change": {"furthest_move": "O by 0.88 Å", "move_over_0.5_Å": "4 O, 1 Ga, 2 Zn and 1 In", "bonds_broken": "2 In–O, 2 Ga–O and 2 Zn–O", "bonds_made": "1 In–O, 2 Ga–O and 2 Zn–O"}, "trapped_electrons'_Kohn–Sham_level_eV": {"r²SCAN": 0.23, "HSE06": -0.2, "DD-PBE0": -0.9, "HISS": -0.69, "HSE06, relaxed": -0.38}, "formation_energy_eV": {"r²SCAN": 4.51, "HSE06": 4.35, "DD-PBE0": 4.39, "HISS": 4.75, "HSE06, relaxed": 4.38}}, {"charge": "−1", "starting_structures": "119, of which 77 gave electrons to the conduction band, 2 went to another place or bonding and 2 trapped their charge elsewhere in the film", "hydrogen_is": "H on metal", "hydrogen": [{"nearest_O_Å": 2.451, "its_metals": "Zn at 1.66 Å (4 O), In at 1.82 Å (5 O)", "Bader_charge_e": -0.47}], "trapped_electrons": {"of_the_highest_filled_level": "In with 4 O has 19% (and gains 0.72 e), Ga with 3 O has 14% (and gains 0.48 e)", "closest_of_those_metals": "In–Ga at 2.56 Å, against 2.97 in the perfect film"}, "from_the_chosen_site_Å": 0.91, "film's_change": {"furthest_move": "O by 0.90 Å", "move_over_0.5_Å": "2 O, 2 Ga, 1 In and 2 Zn", "bonds_broken": "2 In–O, 2 Ga–O and 2 Zn–O", "bonds_made": "2 In–O, 1 Ga–O and 2 Zn–O"}, "atoms_within_3.5_Å_xyz": "H 0.00 0.00 0.00; Zn 1.54 0.56 -0.26; In -1.43 0.04 1.13; O 0.50 2.11 -1.15; In -0.95 -1.93 -1.32; Ga 1.04 -2.53 0.18; O -0.08 -0.03 2.74; O -2.69 -0.60 -0.68; O 2.65 0.54 1.33; O -2.07 2.14 0.71; O -1.69 -2.22 1.35; O 2.61 -1.67 -0.29; O 2.37 0.54 -2.03; O -0.91 -0.29 -3.05; Zn -1.31 2.73 -1.02; O 1.10 -2.48 2.06; In 0.62 1.36 -3.12", "H's_wavenumbers_cm⁻¹": [1757, 833, 596], "trapped_electrons'_Kohn–Sham_level_eV": {"r²SCAN": -0.38, "HSE06": -1.04, "DD-PBE0": -1.79, "HISS": -1.68, "HSE06, relaxed": -1.08}, "formation_energy_eV": {"r²SCAN": 4.68, "HSE06": 4.25, "DD-PBE0": 3.93, "HISS": 4.11, "HSE06, relaxed": 4.24}, "of_which_the_images'_correction_in_r²SCAN_eV": 0.07, "to_add_for_a_free_energy_eV": {"note": "Those two gases can't be in equilibrium together. In H₂, water sets a far lower potential for O, which wasn't calculated."}}], "level_(+1/−1)_from_the_conduction_edge_eV": {"r²SCAN": 0.85, "HSE06": 0.6, "DD-PBE0": 0.26, "HISS": 0.18, "HSE06, relaxed": 0.56}, "that_level_with_the_lower_forms_one_hop_away_eV": {"r²SCAN": 1.0, "HSE06": 0.88, "DD-PBE0": 0.54, "HISS": 0.57, "HSE06, relaxed": 0.85}, "stable_charge_at_the_conduction_edge,_before_any_hop": {"r²SCAN": "+1", "HSE06": "+1", "DD-PBE0": "+1", "HISS": "+1", "HSE06, relaxed": "+1"}, "those_methods_agree_on_it": true, "notes": ["At charge 0, in r²SCAN, HSE06 and relaxed HSE06, the highest filled level lies over the conduction edge or within 0.6 eV of it, so in a larger cell the band may take its electrons."], "note_on_the_runs": "A run of rough relaxations has up to four, with the time of all and the steps of the longest.", "run_times": ["rough r²SCAN relaxations of a search, in our DFT code, 14 runs (168 atoms): 39 to 365 s each on 8 vCPUs (AMD EPYC).", "relaxations with a learned potential, and not DFT, 2 runs (168 atoms): 6 to 8 s each on one shared H100.", "rough r²SCAN relaxations of a search, in our DFT code, 58 runs (168 atoms): 106 to 4,257 s each on 4 vCPUs (AMD EPYC, AMD EPYC 9755, Intel Xeon).", "r²SCAN relaxation and single point, in our DFT code, 6 runs (168 atoms): 182 to 679 s each on 8 vCPUs (AMD EPYC, AMD EPYC 9755, Intel Xeon).", "single points in HSE06, DD-PBE0, HISS, with the search for lower states, in our DFT code, 3 runs (168 atoms): 39 to 77 s each on one H100.", "HSE06 relaxation and single point, in our DFT code, 3 runs (168 atoms): 25 to 41 s each on one H100.", "single points in HSE06, DD-PBE0, HISS, with the search for lower states, in our DFT code, 2 runs (168 atoms): 39 to 58 s each on one H200.", "HSE06 relaxation and single point, in our DFT code, 2 runs (168 atoms): 23 to 33 s each on one H200.", "r²SCAN force constants by finite differences, in our DFT code, 3 runs (168 atoms): 154 to 340 s each on 8 vCPUs (AMD EPYC, AMD EPYC 9755).", "the molecule O₂ in each method, in our DFT code (2 atoms): 46 s on one H200.", "the molecule H₂ in each method, in our DFT code (2 atoms): 46 s on one H200.", "single points in r²SCAN, HSE06, DD-PBE0, HISS, with the search for lower states, in our DFT code (168 atoms): 122 s on one H200.", "single points in HSE06, with the search for lower states, in our DFT code (168 atoms): 47 s on one H200."]}